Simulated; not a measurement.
{"molecule": "Ru(OAc)", "what": "How (acetato)ruthenium ionises, takes up an electron and breaks into ions, in the gas", "formula": "C2H3O2Ru", "ligands": {"OAc": "acetato"}, "about": "Each species is calculated as one molecule in vacuum, in its lowest form found. Molecules are chosen to fill series, and some have never been made.", "series": ["The ions of M(OAc), in the gas", "The ions of RuX, in the gas", "The ions of Ru(OAc)ₙ, in the gas", "Ions by the loss of OAc from M(OAc), in the gas", "Ions by the loss of X from RuX, in the gas", "Ions by the loss of OAc from Ru(OAc)ₙ, in the gas"], "method": {"program": "PySCF 2.15.1, with density fitting. Our own code converges most of its orbitals, by direct minimisation, moves the atoms, and does some of its sums in a faster order.", "structures": "Relaxed in ωB97X-D3(BJ) and def2-TZVP (def2-SVP on C and H past 12 atoms), with core potentials beyond Kr, and with diffuse s and p functions for an anion. Differences of its forces gave the harmonic vibrations. Hirshfeld's charges and spins rest on spherical, spin-restricted Hartree–Fock atoms in their ground configurations, with fractional fillings.", "search": "A neutral's shapes, conformers and spins were searched with the learned potential OrbMol-v2, and then with DFT. Each ion was relaxed in its likely spins, first in def2-SVP, from the neutral's structure, from forms that the potential proposed and, with up to 8 atoms, from stretched and bent ones. It's the lowest form that any start reached, even if its bonds changed. Other isomers weren't searched for, and may lie lower.", "energies": "Differences of single points on those structures, with all electrons and scalar relativity (X2C), in x2c-TZVPPall with diffuse s, p and d functions (on H, x2c-TZVPall with a diffuse s). Each electronic state is the lowest found in ωB97X-D3(BJ), and the other methods start from it. Open shells are unrestricted, and so is a singlet where that was found to lower it. The main method is ωB97M-V, whose VV10 term is added after convergence, and B2GP-PLYP is a double hybrid. Each species has the spin that is lowest in ωB97M-V, unless all three other functionals put another lower. PBE0, and r²SCAN more so, tend to spread a hole or an extra electron too widely, which makes such ions too stable. An anion counts only if it holds its electron, in ωB97M-V and at its own structure, since the energy of one that doesn't depends on the basis.", "CCSD(T)": "On BHandHLYP's determinant of the same state, in x2c-QZVPPall with diffuse s to f functions (on H, x2c-TZVPPall with diffuse s and p). The empty orbitals are cut to the natural ones with fillings over about 10⁻⁴, and MP2 adds the rest. The valence is correlated, with the outer core of groups 1 to 12 and the filled d shell of groups 13 and 14. It isn't extrapolated to a complete basis.", "shared_terms": "Every method's value includes the same spin–orbit shift, from two-component X2C with Boettger's screening, in a split-valence basis, with 30% exact and 70% non-collinear Slater exchange, whose spin part is scaled where a transition metal's spin would otherwise change. In tests that scaling itself lowered a state by up to 0.14 eV (2% of an ionisation energy), and which states had it isn't recorded. The shift can also miss much of a degenerate level's lowering, which matters most in small radicals of heavy metals. Adiabatic values and thresholds are for 0 K, with the same unscaled zero-point energies. Vertical ones have none. An affinity is positive where the anion lies below the neutral.", "neutrals_whose_search_was_refined_in_PBE0-D3(BJ)_in_dft": ["Ru(OAc)", "OAc"]}, "checks_against_measurements": ["On 24 measured vertical ionisation energies of transition metals' compounds (d⁰ and d¹⁰ halides and oxides, metallocenes and two carbonyls), ωB97M-V is off by a mean of 0.22 eV (2.3%), which passes the limit of 5% that was set beforehand, as do its trends. It had no case like this one, so this counts as unchecked.", "On 23 measured adiabatic ionisation energies of transition metals' compounds (small oxides, carbonyls, Cp compounds and three monofluorides), ωB97M-V is off by a mean of 0.22 eV (2.9%), which passes the limit of 5% that was set beforehand, as do its trends. It had no case like this one, so this counts as unchecked.", "On 36 measured adiabatic electron affinities of transition metals' compounds (mostly oxides and carbonyls, with only two halides), ωB97M-V is off by a mean of 0.20 eV (9.8%), which passes the limit of 12% that was set beforehand, as do its trends. It had no case like this one, so this counts as unchecked.", "On 14 measured vertical detachment energies (two thirds of them of metal halides' closed-shell anions), ωB97M-V is off by a mean of 0.13 eV (2.7%), but that is too few to judge. It gave no value for 1 more. Its mean signed error is -2.0%, and its largest is 0.22 eV. Its differences between related molecules are 17% off, and 5 of the 5 that are clearly not zero have the right sign. The other methods' mean errors are PBE0-D3(BJ) 11.1% on 14, r²SCAN-D4 15.0% on 14, B2GP-PLYP-D3(BJ) 5.4% on 14, CCSD(T) 1.2% on 14.", "On 16 measured thresholds of dissociative ionisation (of halomethanes, three hydrides and three carbonyls), ωB97M-V is off by a mean of 0.25 eV (2.1%), which passes the limit of 3% that was set beforehand, as do its trends. It had no case like this one, so this counts as unchecked.", "Vertical affinities and the other thresholds have no check of their own."], "check_of_the_search": "120 of these molecules, of up to 25 atoms, were drawn at random and calculated again from other starts, with twice the search. Of 63 main-group ones, 59 kept their ionisation energies and adiabatic affinity within 0.05 eV (about 0.5% of an ionisation energy), and in 1 a value changed by over 0.2 eV or only one search found the ion. Of 57 with a transition metal, 54 kept their ionisation energies and adiabatic affinity within 0.05 eV (about 0.5% of an ionisation energy), and in none a value changed by over 0.2 eV or only one search found the ion.", "check_in_a_second_code": "Psi4 1.11 repeated ωB97M-V's single points for 56 small molecules drawn at random, from its own first guess and with no search for the electronic state. Of 99 adiabatic ionisation energies and affinities, 88 agree within 0.02 eV (about 0.2% of an ionisation energy, or 1% of an affinity), and 9 differ by over 0.1 eV. In 8 of those Psi4's total energies are the higher, as they would be if it stopped in a higher state. The median difference is 0.3 meV. ", "doubts": ["One determinant may give only part of the spin–orbit lowering of the free Ru, so thresholds that produce it may be too high.", "One determinant may give only part of the spin–orbit lowering of the free Ru⁺, so thresholds that produce it may be too high.", "One determinant may give only part of the spin–orbit lowering of the free Ru⁻, so thresholds that produce it may be too high.", "Some of these results are doubtful; see the notes after them."], "ionisation": {"vertical_ionisation_energy": {"eV": {"ωB97M-V": 7.97, "PBE0-D3(BJ)": 7.81, "r²SCAN-D4": 7.71, "B2GP-PLYP-D3(BJ)": 7.89, "CCSD(T)": 7.83}, "agreement": "They agree on its sign, and span 0.26 eV (3% of ωB97M-V's).", "of_which_eV": {"spin–orbit": 0.07}}, "adiabatic_ionisation_energy": {"eV": {"ωB97M-V": 7.38, "PBE0-D3(BJ)": 7.33, "r²SCAN-D4": 7.23, "B2GP-PLYP-D3(BJ)": 7.42, "CCSD(T)": 7.38}, "agreement": "They agree on its sign, and span 0.19 eV (3% of ωB97M-V's).", "of_which_eV": {"zero-point": 0.02, "spin–orbit": 0.05}}, "the_ion's_relaxation_from_the_neutral's_structure_in_ωB97M-V_eV": -0.58, "the_orbital_that_is_emptied_in_ωB97M-V": {"percent_on": {"Ru 4d": 96}, "rms_radius_Å": 1.1, "without_that_electron_it_is_a": "quintet"}}, "attachment": {"vertical_electron_affinity": {"eV": {"ωB97M-V": 0.74, "PBE0-D3(BJ)": 0.87, "r²SCAN-D4": 1.05, "B2GP-PLYP-D3(BJ)": 0.89, "CCSD(T)": 1.05}, "agreement": "They agree on its sign, and span 0.31 eV (42% of ωB97M-V's).", "of_which_eV": {"spin–orbit": -0.07}}, "adiabatic_electron_affinity": {"eV": {"ωB97M-V": 0.86, "PBE0-D3(BJ)": 0.98, "r²SCAN-D4": 1.13, "B2GP-PLYP-D3(BJ)": 1.0, "CCSD(T)": 1.11}, "agreement": "They agree on its sign, and span 0.27 eV (31% of ωB97M-V's).", "of_which_eV": {"zero-point": 0.01, "spin–orbit": -0.07}}, "anion's_vertical_detachment_energy": {"eV": {"ωB97M-V": 1.12, "PBE0-D3(BJ)": 1.27, "r²SCAN-D4": 1.44, "B2GP-PLYP-D3(BJ)": 1.27, "CCSD(T)": 1.42}, "agreement": "They agree on its sign, and span 0.32 eV (29% of ωB97M-V's).", "of_which_eV": {"spin–orbit": -0.08}}, "the_ion's_relaxation_from_the_neutral's_structure_in_ωB97M-V_eV": -0.1, "the_extra_electron's_orbital_in_the_relaxed_anion_in_ωB97M-V": {"percent_on": {"Ru 5s": 78, "O 2p": 5, "beyond the free atoms' filled and partly filled shells": 13}, "rms_radius_Å": 2.3, "without_that_electron_it_is_a": "quartet"}}, "breaking": {"a_threshold_is": "The least energy that an electron has to bring, for two parts at rest in their lowest forms. An ion can appear later than that, since no barrier or rate of breaking is calculated, and attachment happens only at the molecule's resonances, which aren't calculated either. A negative threshold means that the step gives out energy. To break a bond into neutrals or an ion pair, an electron usually has to excite the molecule first, which can take several eV more than the energy given. Only the breaks that are listed were calculated, and another, such as one within a ligand or the loss of H2 or HX, may need less.", "breaks": [{"parts": [{"species": "Ru", "name": "ruthenium atom", "spins": {"Ru": "quintet", "Ru⁺": "quartet", "Ru⁻": "quartet"}, "in_ωB97M-V_eV": {"adiabatic ionisation energy": 6.88, "adiabatic electron affinity": 0.95}}, {"species": "OAc", "name": "the neutral radical of the acetato ligand", "spins": {"OAc": "doublet", "OAc⁺": "singlet", "OAc⁻": "singlet"}, "in_ωB97M-V_eV": {"adiabatic ionisation energy, to OAc⁺ (rearranged)": 7.61, "adiabatic electron affinity": 3.23}, "notes": ["OAc⁺ has 1 stretched or broken C–C bond (2.47 Å) and 1 new C–O contact at a bonding distance (1.56 Å).", "In the search's def2-SVP, the lowest form with the neutral's bonds is a triplet 3.3 eV higher, which may not be a minimum."]}], "thresholds": [{"bond dissociation energy at 0 K": "Ru(OAc) → Ru + OAc", "eV": {"ωB97M-V": 3.92, "PBE0-D3(BJ)": 3.42, "r²SCAN-D4": 3.33, "B2GP-PLYP-D3(BJ)": 3.61, "CCSD(T)": 3.69}, "agreement": "They agree on its sign, and span 0.59 eV (15% of ωB97M-V's).", "of_which_eV": {"zero-point": -0.1, "spin–orbit": 0.07}}, {"dissociative ionisation": "e⁻ + Ru(OAc) → Ru⁺ + OAc + 2 e⁻", "eV": {"ωB97M-V": 10.8, "PBE0-D3(BJ)": 10.73, "r²SCAN-D4": 10.85, "B2GP-PLYP-D3(BJ)": 10.77, "CCSD(T)": 10.91}, "agreement": "They agree on its sign, and span 0.18 eV (2% of ωB97M-V's).", "of_which_eV": {"zero-point": -0.1, "spin–orbit": -0.07}, "dissociation_energy_of_Ru(OAc)⁺_into_these_in_ωB97M-V_eV": 3.42}, {"dissociative ionisation": "e⁻ + Ru(OAc) → Ru + OAc⁺ (rearranged) + 2 e⁻", "eV": {"ωB97M-V": 11.53, "PBE0-D3(BJ)": 11.29, "r²SCAN-D4": 11.35, "B2GP-PLYP-D3(BJ)": 11.24, "CCSD(T)": 11.34}, "agreement": "They agree on its sign, and span 0.29 eV (3% of ωB97M-V's).", "of_which_eV": {"zero-point": 0.0, "spin–orbit": 0.07}, "dissociation_energy_of_Ru(OAc)⁺_into_these_in_ωB97M-V_eV": 4.14}, {"dissociative attachment": "e⁻ + Ru(OAc) → Ru⁻ + OAc", "eV": {"ωB97M-V": 2.97, "PBE0-D3(BJ)": 2.64, "r²SCAN-D4": 2.49, "B2GP-PLYP-D3(BJ)": 2.75, "CCSD(T)": 2.66}, "agreement": "They agree on its sign, and span 0.48 eV (16% of ωB97M-V's).", "of_which_eV": {"zero-point": -0.1, "spin–orbit": 0.07}, "dissociation_energy_of_Ru(OAc)⁻_into_these_in_ωB97M-V_eV": 3.83}, {"dissociative attachment": "e⁻ + Ru(OAc) → Ru + OAc⁻", "eV": {"ωB97M-V": 0.69, "PBE0-D3(BJ)": 0.4, "r²SCAN-D4": 0.47, "B2GP-PLYP-D3(BJ)": 0.45, "CCSD(T)": 0.44}, "agreement": "They agree on its sign, and span 0.29 eV (42% of ωB97M-V's).", "of_which_eV": {"zero-point": -0.06, "spin–orbit": 0.07}, "dissociation_energy_of_Ru(OAc)⁻_into_these_in_ωB97M-V_eV": 1.54}, {"ion pair": "e⁻ + Ru(OAc) → Ru⁺ + OAc⁻ + e⁻", "eV": {"ωB97M-V": 7.57, "PBE0-D3(BJ)": 7.71, "r²SCAN-D4": 7.98, "B2GP-PLYP-D3(BJ)": 7.6, "CCSD(T)": 7.66}, "agreement": "They agree on its sign, and span 0.41 eV (5% of ωB97M-V's).", "of_which_eV": {"zero-point": -0.06, "spin–orbit": -0.07}}]}], "notes": ["In ωB97M-V the lowest dissociative ionisation here is e⁻ + Ru(OAc) → Ru⁺ + OAc + 2 e⁻, at 10.80 eV. It's the lowest in the other methods too.", "In ωB97M-V the lowest dissociative attachment here is e⁻ + Ru(OAc) → Ru + OAc⁻, at 0.69 eV. It's the lowest in the other methods too."]}, "structures": [{"species": "Ru(OAc)", "spin": "quartet", "⟨S²⟩_in_ωB97M-V": 3.76, "spins_relaxed": ["doublet", "quartet"], "electronic_energies_of_other_low_spins_over_this_one_eV": {"doublet": {"ωB97M-V": 0.32, "PBE0-D3(BJ)": 0.43, "r²SCAN-D4": 0.4, "B2GP-PLYP-D3(BJ)": 0.49}}, "in_ωB97X-D3(BJ)": {"parts": [{"part": "Ru", "count": 1, "Hirshfeld_charge_e": 0.41, "Hirshfeld_spin": 2.85}, {"part": "OAc", "count": 1, "distances_Å": {"Ru–O": [2.218, 2.218]}, "Hirshfeld_charge_e": -0.41, "Hirshfeld_spin": 0.15}], "angles_degrees": {"O–Ru–O": [59]}, "zero_point_energy_eV": 1.386, "harmonic_wavenumbers_cm⁻¹": "47 126 163 304 455 624 690 964 1032 1078 1387 1467 1481 1522 1582 3083 3157 3188", "atoms_Å": "Ru 0.000 0.000 0.000; O 0.261 0.515 -2.142; C 1.490 0.219 -2.070; C 2.373 0.379 -3.279; O 1.982 -0.189 -0.977; H 3.209 -0.318 -3.232; H 1.796 0.235 -4.191; H 2.773 1.396 -3.281"}}, {"species": "Ru(OAc)⁺", "spin": "triplet", "⟨S²⟩_in_ωB97M-V": 2.01, "spins_relaxed": ["singlet", "triplet", "quintet", "septet"], "electronic_energies_of_other_low_spins_over_this_one_eV": {"singlet": {"ωB97M-V": 0.35, "PBE0-D3(BJ)": 0.38, "r²SCAN-D4": 0.32, "B2GP-PLYP-D3(BJ)": 0.43, "note": "This is a mixture of spins (⟨S²⟩ is 0.99 in ωB97M-V), so the pure singlet's gap may differ much. It's probably about twice as large."}, "quintet": {"ωB97M-V": 0.38, "PBE0-D3(BJ)": 0.28, "r²SCAN-D4": 0.3, "B2GP-PLYP-D3(BJ)": 0.27}}, "starts_relaxed": {"by the learned potential": 46, "by DFT": 10}, "in_ωB97X-D3(BJ)": {"parts": [{"part": "Ru", "count": 1, "Hirshfeld_charge_e": 0.91, "Hirshfeld_spin": 1.93}, {"part": "OAc", "count": 1, "distances_Å": {"Ru–O": [1.967, 1.967]}, "Hirshfeld_charge_e": 0.1, "Hirshfeld_spin": 0.07}], "angles_degrees": {"O–Ru–O": [65]}, "zero_point_energy_eV": 1.402, "harmonic_wavenumbers_cm⁻¹": "48 156 296 441 524 614 752 985 1004 1073 1380 1401 1461 1477 1560 3080 3160 3201", "atoms_Å": "Ru 0.000 0.000 0.000; O 0.127 0.489 -1.901; C 1.384 0.219 -1.924; C 2.246 0.384 -3.106; O 1.797 -0.191 -0.777; H 3.089 -0.305 -3.051; H 1.663 0.234 -4.014; H 2.630 1.409 -3.102"}}, {"species": "Ru(OAc)⁻", "spin": "quintet", "⟨S²⟩_in_ωB97M-V": 6.01, "spins_relaxed": ["singlet", "triplet", "quintet"], "electronic_energies_of_other_low_spins_over_this_one_eV": {"triplet": {"ωB97M-V": 0.21, "PBE0-D3(BJ)": 0.38, "r²SCAN-D4": 0.45, "B2GP-PLYP-D3(BJ)": 0.39, "note": "This is a mixture of spins (⟨S²⟩ is 2.91 in ωB97M-V), so the pure triplet's gap may differ much."}}, "starts_relaxed": {"by the learned potential": 32, "by DFT": 7}, "in_ωB97X-D3(BJ)": {"parts": [{"part": "Ru", "count": 1, "Hirshfeld_charge_e": -0.36, "Hirshfeld_spin": 3.86}, {"part": "OAc", "count": 1, "distances_Å": {"Ru–O": [2.444, 2.451]}, "Hirshfeld_charge_e": -0.64, "Hirshfeld_spin": 0.14}], "angles_degrees": {"O–Ru–O": [54]}, "zero_point_energy_eV": 1.371, "harmonic_wavenumbers_cm⁻¹": "34 78 121 318 450 618 689 941 1023 1065 1362 1468 1473 1491 1631 3064 3136 3160", "atoms_Å": "Ru 0.000 0.000 0.000; O 0.404 0.590 -2.337; C 1.605 0.224 -2.247; C 2.494 0.392 -3.476; O 2.122 -0.248 -1.201; H 3.335 -0.301 -3.441; H 1.912 0.250 -4.388; H 2.886 1.414 -3.480"}}], "notes_on_the_results": {"doubts": ["The lowest state of Ru(OAc)⁻ at the neutral's structure differs from the neutral's by more than one electron's orbital, so a spectrum's first strong band may be another's.", "The lowest state of Ru(OAc) at the anion's structure differs from the anion's by more than one electron's orbital, so a spectrum's first strong band may be another's."]}, "run_times": ["ωB97X-D3(BJ) relaxations of a neutral species, with its vibrations, and its single points in four functionals and with spin–orbit coupling, and its ions at that structure, its Hartree–Fock orbitals and its dipole in small fields, in PySCF, 3 runs (1 to 8 atoms): 232 to 2,244 s each on 4 vCPUs (AMD EPYC).", "CCSD(T) in a quadruple-zeta basis, in PySCF, 6 runs (8 atoms): 927 to 1,728 s each on 16 vCPUs (AMD EPYC).", "search over the ions' shapes, conformers and spins, with the learned potential OrbMol-v2, 2 runs (7 to 8 atoms): 42 to 53 s each on 4 vCPUs (AMD EPYC).", "ωB97X-D3(BJ) relaxations of a cation, with its vibrations, and its single points in four functionals and with spin–orbit coupling, in PySCF, 3 runs (1 to 8 atoms): 106 to 1,409 s each on 4 vCPUs (AMD EPYC).", "ωB97X-D3(BJ) relaxations of an anion, with its vibrations, and its single points in four functionals and with spin–orbit coupling, in PySCF, 3 runs (1 to 8 atoms): 84 to 1,925 s each on 4 vCPUs (AMD EPYC).", "CCSD(T) in a quadruple-zeta basis, in PySCF, 3 runs (1 atoms): 30 to 47 s each on 4 vCPUs (AMD EPYC).", "CCSD(T) in a quadruple-zeta basis, in PySCF, 3 runs (7 atoms): 28 to 250 s each on 8 vCPUs (AMD EPYC)."]}